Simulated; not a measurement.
{"formula": "Ta2VB6", "space_group": "P6/mmm", "property": "orbital make-up of the electronic states", "method": {"name": "r²SCAN, with Löwdin's projections of the states", "program": "our DFT code", "known_error": "In our tests on 61 crystals, our DFT code and VASP agreed within 0.05 eV on a centre and 1 point on a share nine times in ten, but another choice of orbitals often changes a share by 10 to 60% of itself, and typically moves a centre by 0.1 eV, or by 0.3 for an early metal's d and 0.7 for a metal's p."}, "notes": ["Our DFT code projects the states on free atoms' orbitals, made orthogonal by Löwdin's method, and our own script averages over energy, so counts and shares are approximate.", "A shell's centre is the mean energy of the middle 80% of its filled states, over all its element's atoms, and its marks are the means around their 10% and 90% points. Its count includes its share of the bonds, so a formally empty shell has one too.", "Energies are from the Fermi level, and states are counted down to −17 eV. A shell may have gaps between its marks, so its centre is a mean and needn't be a level. Weight in a distant band can pull a mark far out, and the centre too.", "Densities of states are of both spins, and are converged to about 5%, except beside narrow peaks and in dips. Those at the Fermi level are averaged over about 0.1 eV, so beside a steep edge they take in its tail.", "The rest of the states lies in shells that aren't named, such as most elements' outer s, or in no orbital, as between the atoms. Most metals' empty p shells aren't projected on, so their neighbours' counts and shares take in part of that weight.", "These states are calculated without spin–orbit coupling, which would split Ta 5d."], "caution": "The crystal's structure or ground state is in some doubt; see the notes after the results.", "values": {"filled_shells": {"Ta 5d": {"electrons_per_atom": 3.9, "centre_eV": -5.08, "lower_mark_eV": -10.7, "upper_mark_eV": -1.0}, "V 3d": {"electrons_per_atom": 3.9, "centre_eV": -3.32, "lower_mark_eV": -7.9, "upper_mark_eV": -0.4}, "B 2p": {"electrons_per_atom": 2.5, "centre_eV": -6.65, "lower_mark_eV": -11.5, "upper_mark_eV": -3.5}}, "states_at_the_fermi_level_per_eV_per_atom": 0.33, "mean_states_per_eV_per_atom_in_ranges_from_the_fermi_level": {"−1.5 to 0 eV": 0.21, "−0.3 to 0 eV": 0.29, "0 to 0.3 eV": 0.39, "0 to 1.5 eV": 0.49}, "shares_at_the_fermi_level_percent": {"V 3d": 40, "Ta 5d": 36, "B 2p": 20, "the rest": 4}, "states_at_the_fermi_level_per_eV_per_atom_of_its_element": {"Ta 5d": 0.54, "V 3d": 1.18, "B 2p": 0.1}}, "structure": {"cell": {"a": 3.06, "c": 9.638}, "sites": [["Ta", "2e", 0, 0, 0.3274], ["V", "1a", 0, 0, 0], ["B", "2d", "1/3", "2/3", 0.5], ["B", "4h", "1/3", "2/3", 0.1551]], "relaxed_in": "r²SCAN", "starting_structure": "a calculated one, made by putting other elements into a structure from the Materials Project or the Crystallography Open Database and relaxing it with the learned potential PET-OMat"}, "ground_state": {"method": "r²SCAN", "program": "our DFT code", "energy_above_hull_meV_per_atom": 48, "magnetic_order": "antiferromagnetic", "kind_of_order_is_decided_in_this_method": false}, "notes_on_the_results": {"notes": ["Within 1.5 eV of the Fermi level the density of states, per eV and atom and averaged over about 0.1 eV, is highest (0.65) at +0.95 eV. Within 1.5 eV of the Fermi level it is lowest (0.11) at the lower end of that range.", "The remaining notes are on the crystal's structure and ground state.", "Another structure of this formula, one from Alexandria in space group P6/mmm too but with its atoms arranged differently, lies 5 meV per atom below the crystal.", "The magnetic order is undecided, since the lowest states are too close to rank with confidence. Only some starts reach its moments, and DFT often gives such a metal moments that the real one lacks, so this one's may not be real."]}, "run_times": {"this_property": ["Our DFT code, r²SCAN single point with density of states (18 atoms, 12×12×12 k-mesh, 22×22×22 k-mesh for the density of states, spin-polarised): 1.8 min on 16 vCPUs (AMD EPYC)."]}}